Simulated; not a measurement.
{"formula": "Ho2Ti2O7", "space_group": "Fd-3m", "property": "relaxed structure and formation energy", "method": {"name": "r²SCAN", "program": "our DFT code", "known_error": "On compounds of trivalent lanthanides with 4f in the core in our tests, it missed measured volumes by 1.5% and five formation enthalpies by 0.1 eV per atom on average. Its competing phases and elements may have used any of our builds. Put on one zero, their energies agreed within 0.13 meV per atom in nine of ten, but about one magnetic run in fifty ended in another state."}, "notes": ["A learned potential took the relaxation's first steps, and DFT finished it. No distortion of lower symmetry was looked for, except any that an order of spins or orbitals brings, so the crystal may be unstable against one.", "The hull is built from a list of measured and predicted phases of these elements, in the same method. Most of those were relaxed by a learned potential and then loosely by DFT, which in a few left the potential's cell as it was.", "A label such as O1 counts that element's sites, in the structure's order.", "A real form can lie above another if it is made at high pressure or temperature. DFT can also misrank two forms, as r²SCAN puts rutile above anatase, and hcp Co above bcc.", "Ho is calculated as trivalent, with its 4f electrons held in the core, so their moment and levels are left out. Its PAW file is pslibrary's, regenerated with an added f projector that was set by agreement with VASP.", "Holding 4f in the core leaves false steps in formation energy from one lanthanide to the next. In our tests against measurement, and relative to La₂O₃, the sesquioxides in plain r²SCAN are bound too weakly by 0.4 eV for each Pr, 0.25 for Nd and 0.1 for Sm, and too strongly by up to 0.1 for Tb to Er and 0.2 for Tm. Gd's and Lu's, with 4f in the valence, are 0.15 and 0.2 too weak on that scale. The steps are smaller in alloys. The energy above the hull mostly cancels these steps. A frozen 4f shell overstates the lanthanides' contraction. In our r²SCAN tests against measured cells, insulators' volumes were typically 2% too large with Pr or Nd and 1 to 2% too small with Dy to Tm, against 0.5% too large with Y, La or Lu.", "The gap in r²SCAN is usually too narrow, but the 4f levels that are left out, above all Pr's and Tb's, can really lie inside a wide gap, and make the real one narrower still."], "structure": {"origin_choice": 2, "cell": {"a": 10.054}, "sites": [["Ho", "16c", 0, 0, 0], ["Ti", "16d", 0.5, 0.5, 0.5], ["O", "8a", 0.125, 0.125, 0.125], ["O", "48f", 0.4192, 0.125, 0.125]], "relaxed_in": "r²SCAN", "before_relaxation": {"source": "a calculated one from the Materials Project", "space_group": "Fd-3m", "origin_choice": 2, "cell": {"a": 10.066}, "sites": [["Ho", "16c", 0, 0, 0], ["Ti", "16d", 0.5, 0.5, 0.5], ["O", "8a", 0.125, 0.125, 0.125], ["O", "48f", 0.4191, 0.125, 0.125]]}}, "values": {"formation_energy_eV_per_atom": -3.674, "energy_above_hull_meV_per_atom": 14, "band_gap_eV": 3.27, "gap_is_direct": false, "least_direct_gap_eV": 3.28, "density_g_per_cm3": 7.03, "volume_Å3_per_atom": 11.55, "magnetic_order_without_4f_moments": "none", "dimensions_of_bonding": 3, "is_polar": false, "nearest_neighbours_Å": {"Ti–O": 1.95, "Ho–O": 2.18}, "neighbours": {"Ho": "8 O (2 at 2.18 and 6 at 2.46 Å, the nearest two 180° apart)", "Ti": "6 O at 1.95 Å [TiO₆ octahedron, angles 83 to 97°]", "O1": "4 Ho at 2.18 Å", "O2": "2 Ti at 1.95 Å (131° apart) and 2 Ho at 2.46 Å"}, "shortest_distances_of_other_pairs_Å": {"Ho–Ho": 3.55, "Ho–Ti": 3.55, "Ti–Ti": 3.55}, "lowest_mixture_of_other_formulas": [{"formula": "Ho2Ti4O11", "space_group": "C2/c", "share_of_atoms": 0.515, "formation_energy_eV_per_atom": -3.552, "structure_is_by_analogy": true}, {"formula": "Ho2TiO5", "space_group": "Pnma", "share_of_atoms": 0.485, "formation_energy_eV_per_atom": -3.786, "structure_is_from": "the Materials Project"}], "energy_above_that_mixture_meV_per_atom": -8}, "measured": ["Measurements find no magnetic order (a disordered spin ice; quoted by Gardner et al., arXiv:0906.3661, 2009). The calculation holds the 4f electrons of Ho in the core, and so leaves out their moments.", "The measured bulk modulus is 193.5 GPa, at room temperature, by resonant ultrasound spectroscopy, on a single crystal (Luan, thesis, 2011).", "The measured elastic constants are C₁₁ = 348.4 GPa, C₁₂ = 116.1 GPa and C₄₄ = 97.7 GPa, at room temperature, by resonant ultrasound spectroscopy, on a single crystal (Luan, thesis, 2011).", "Measured: density 6940 kg/m³, or 6.94 g/cm³.", "Measured: density 6940 kg/m³."], "notes_on_the_results": {"notes": ["Through its 8 O, Ho shares edges with 6 Ho and 6 Ti. Through its 6 O, Ti shares edges with 6 Ho, and corners with 6 Ti (Ti–O–Ti 131°).", "The formation energy is relative to hcp Ho (taken without spin, though weak 5d moments would lower that metal by about 20 meV per atom in r²SCAN with 4f frozen), ω-Ti (lower in r²SCAN than its usual form) and O₂ molecules.", "The crystal lies 14 meV per atom above another structure of this formula, one from the Materials Project in space group P2_1. That structure has a formation energy of −3.688 eV per atom and 11.5 Å³ per atom, and is listed with 44 atoms in its primitive cell. On its own mesh of k-points, that structure's gap is 3.5 eV in r²SCAN.", "The relaxed crystal is itself among the listed phases, one from the Materials Project, and the Materials Project or the COD lists a sample in its space group.", "No moments survive from a start with parallel spins.", "The band gap is indirect, from X to Γ. The least direct gap lies at Γ."]}, "run_times": {"relaxation_and_ground_state": ["The learned potential PET-OMat, first guess at the structure, which DFT may not use (22 atoms): 8 s on 4 vCPUs (Intel Xeon).", "Our DFT code, r²SCAN single point, 2 runs (22 atoms): 14 s (6×6×6 k-mesh) and 16 s (4×4×4 k-mesh, spin-polarised) on 4 vCPUs (AMD EPYC).", "Our DFT code, r²SCAN relaxation (22 atoms, 4×4×4 k-mesh, 7 steps): 19 s on 4 vCPUs (AMD EPYC).", "Our DFT code, r²SCAN single point with band energies, 2 runs (22 atoms, 4×4×4 k-mesh): 10 s (bands at 20 k-points) and 12 s (bands at 5 k-points) on 4 vCPUs (AMD EPYC).", "Together these used 5.3 vCPU-minutes."]}}